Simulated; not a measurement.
{"formula": "NiRh6Ga", "space_group": "C2/m", "property": "Bader charges", "method": {"name": "r²SCAN, with Bader's analysis of the density", "program": "our DFT code", "known_error": "In our tests on over 100 crystals, our DFT code's and VASP's mean charges of an element differed by 0.01 e in the median, and by about 0.3 e at most, in perchlorates, where our DFT code's match a calculation with all the electrons."}, "notes": ["Sites are numbered by element in the order of the structure's list, and are given only where an element's atoms differ by 0.05 e or more.", "A Bader charge is not an oxidation state: in a salt it's usually smaller, and in an alloy it also counts how the atoms share the space.", "Our own script averages the atoms' charges, and gives any maximum of the density on a bond between two like atoms of a non-metal or metalloid to those atoms.", "Electrons between the atoms, as in an electride, count as an atom's unless the density has a maximum there.", "The remaining notes are on the crystal's structure and ground state.", "r²SCAN can give a metal moments that are too large, or that the real one lacks, and can choose the wrong order."], "caution": "The crystal's structure or ground state is in some doubt; see the notes after the results.", "structure": {"cell": {"a": 8.392, "b": 3.786, "c": 7.567, "beta": 116.84}, "sites": [["Ni", "2a", 0, 0, 0], ["Rh", "4i", 0.2512, 0, 0.3741], ["Rh", "4i", 0.2484, 0, 0.8751], ["Rh", "4i", 0.4991, 0, 0.7567], ["Ga", "2c", 0, 0, 0.5]], "relaxed_in": "r²SCAN", "starting_structure": "a calculated one from the Alexandria database"}, "values": {"mean_charges_e": {"Ni": 0.26, "Rh": -0.15, "Ga": 0.66}, "charges_of_unlike_sites_e": {"Rh1": -0.21, "Rh2": -0.13, "Rh3": -0.12}, "mean_basin_volumes_Å3": {"Ni": 10.4, "Rh": 14.4, "Ga": 10.7}}, "ground_state": {"method": "r²SCAN", "program": "our DFT code", "energy_above_hull_meV_per_atom": 44, "magnetic_order": "ferromagnetic", "kind_of_order_is_decided_in_this_method": false}, "notes_on_the_results": {"notes": ["The remaining notes are on the crystal's structure and ground state.", "The magnetic order is undecided, since the lowest states are too close to rank with confidence."]}, "run_times": {"this_property": ["Our DFT code, r²SCAN single point with Bader charges (8 atoms, 960 k-points, spin-polarised): 56 s on 16 vCPUs (AMD EPYC)."]}}